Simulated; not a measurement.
{"formula": "As2Se2S", "space_group": "C2/m", "property": "spin–orbit splittings at the band edges", "method": {"name": "r²SCAN with spin–orbit coupling", "program": "dft", "known_error": "In our tests on 11 semiconductors with no atom heavier than tellurium, r²SCAN's split-off energies were typically 5% under the measured ones (in Carrier and Wei, arXiv:cond-mat/0403409), while its gaps are usually too narrow, and its spin splittings have had only one test against measurement (Sakano et al., arXiv:1205.3005)."}, "notes": ["The bands, and so the gap, were made self-consistent with spin–orbit coupling, with no atom moved.", "The crystal has an inversion, which with time reversal keeps every level twofold, so no band's spins are split.", "Coordinates of k are in the reciprocal axes of the conventional cell."], "caution": "The crystal's structure or ground state is in some doubt; see the notes after the results.", "values": {"r²SCAN_gap_without_the_coupling_eV": 0.79, "r²SCAN_gap_with_the_coupling_eV": 0.77, "valence_top_at": "near k = (0, 0.13, 0)", "conduction_bottom_at": "near k = (0.35, 0, −0.46)", "valence_spin_splitting_meV": 0, "valence_spin_splitting_coefficient_α_eV_Å": 0, "conduction_spin_splitting_meV": 0, "conduction_spin_splitting_coefficient_α_eV_Å": 0}, "measured": ["Measured on As2SSe2 (amorphous): optical gap 1.62 eV (298 K, glass; edge at 15% transmission, 0.178 cm thick (absorption about 8 cm-1), optical transmission).", "Measured on As40S20Se40 (amorphous): optical gap 1.94 eV.", "Measured on As2SSe2 (amorphous): optical gap 1.62 eV (298 K, photon energy where absorption coefficient is about 8 cm-1, optical transmission)."], "structure": {"cell": {"a": 13.729, "b": 3.672, "c": 9.455, "beta": 95.85}, "sites": [["As", "4i", 0.1076, 0, 0.4223], ["As", "4i", 0.2938, 0, 0.8689], ["Se", "4i", 0.2672, 0, 0.3302], ["Se", "4i", 0.4758, 0, 0.7205], ["S", "4i", 0.1431, 0, 0.9569]], "relaxed_in": "r²SCAN+rVV10", "starting_structure": "a calculated one, made by putting other elements into a structure from the Materials Project or the Crystallography Open Database and relaxing it with the learned potential PET-OMat"}, "ground_state": {"method": "r²SCAN+rVV10", "program": "dft", "energy_above_hull_meV_per_atom": 34, "magnetic_order": "none"}, "notes_on_the_results": {"notes": ["Without the coupling, neither edge is a threefold level that lies clear of the other bands, so no split-off energy is given.", "The remaining notes are on the crystal's structure and ground state.", "The crystal lies 34 meV per atom above another structure of this formula, one from our own calculations in space group P1, whose strongest bonds, judged by their lengths, form layers.", "At its size, the gap in r²SCAN+rVV10 is typically 20 to 40% too narrow, by our tests, and can be under half the real one."]}, "run_times": {"this_property": ["r²SCAN single point, 2 runs (10 atoms): 6 s (40 k-points) and 14 s (160 k-points) on 4 vCPUs (AMD EPYC).", "r²SCAN single point with band energies (10 atoms, 108 k-points, bands at 159 k-points): 12 s on 16 vCPUs (AMD EPYC).", "r²SCAN single point with band energies, 3 runs (10 atoms, 108 k-points): from 12 s (bands at 10 k-points) to 18 s (bands at 55 k-points) on 4 vCPUs (AMD EPYC), summing to 44 s.", "r²SCAN+SOC single point with band energies (10 atoms, 81 k-points, with a search for the band edges): 6.5 min on 16 vCPUs (Intel Xeon).", "Together these used 1.9 vCPU-hours."]}}